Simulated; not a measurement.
{"formula": "Hf3Ni20B6", "space_group": "Fm-3m", "property": "phonon spectrum", "method": {"name": "harmonic phonons by finite displacements in r²SCAN", "program": "The DFT code for the forces and phonopy 4.13 for the interpolation, with our own scripts for the force constants and sums", "known_error": "In our tests on crystals that r²SCAN makes metals without moments, the entropy at 298 K was typically 2% from the measured one and at worst 13% too low (13 crystals), the highest optical frequency at Γ, without any longitudinal shift, typically 4% and at worst 14% (14), and the zone's boundary wasn't tested."}, "notes": ["The force constants are from frozen waves at 3 distinct wavevectors, on a superlattice that is at least 14 Å across.", "The electrons are smeared by 0.15 eV, which weakens any anomaly that comes from the Fermi surface.", "The sums over the modes are given whether or not the crystal survives to each temperature, and leave out anharmonicity, thermal expansion and the electrons' part.", "The k-points can move a metal's low modes far: in our tests a denser mesh raised one by half in one metal, and made a large imaginary one real in another.", "An instability that the Fermi surface causes between the calculated wavevectors could be missed, as could a weak one to a uniform strain.", "The Debye temperature is that of a Debye spectrum with the same mean frequency, and can lie far from the usual one, which rests on the sound waves.", "The dispersion's lines are in the reciprocal axes of the conventional cell, and run from Γ up to the wave that doubles the primitive cell. A point with * is interpolated, which is least sure for the lowest branches, and can make a real mode imaginary.", "The values leave out spin–orbit coupling."], "structure": {"cell": {"a": 10.573}, "sites": [["Hf", "4a", 0, 0, 0], ["Hf", "8c", 0.25, 0.25, 0.25], ["Ni", "32f", 0.386, 0.386, 0.386], ["Ni", "48h", 0, 0.1724, 0.1724], ["B", "24e", 0.2671, 0, 0]], "relaxed_in": "r²SCAN", "starting_structure": "a calculated one from the Materials Project"}, "values": {"has_imaginary_modes": false, "highest_frequency_cm-1": 541, "optical_frequencies_at_gamma_cm-1": [96, 96, 96, 109, 109, 109, 127, 127, 127, 144, 144, 144, 149, 149, 168, 171, 171, 171, 176, 176, 176, 179, 179, 179, 182, 182, 182, 184, 184, 184, 188, 188, 195, 195, 195, 196, 196, 196, 200, 200, 200, 223, 235, 235, 235, 248, 248, 248, 269, 269, 269, 274, 274, 274, 283, 284, 284, 284, 293, 293, 298, 298, 298, 302, 302, 324, 456, 456, 458, 458, 458, 491, 500, 500, 500, 523, 523, 523, 534, 534, 534, 535, 535, 535], "frequencies_at_zone_boundary_cm-1": {"L": [74, 74, 78, 78, 94, 103, 103, 109, 129, 134, 134, 136, 145, 145, 149, 149, 151, 151, 157, 160, 165, 167, 167, 170, 170, 172, 176, 177, 177, 179, 188, 188, 190, 192, 196, 196, 197, 199, 199, 205, 206, 206, 210, 211, 211, 220, 229, 233, 233, 243, 243, 263, 263, 266, 274, 274, 278, 283, 284, 287, 287, 289, 289, 301, 301, 306, 306, 306, 314, 454, 454, 456, 456, 472, 472, 510, 510, 510, 515, 520, 520, 523, 523, 527, 536, 536, 541], "X": [77, 77, 81, 97, 97, 105, 105, 119, 121, 133, 133, 134, 137, 137, 142, 142, 150, 156, 161, 167, 168, 168, 172, 172, 172, 173, 174, 174, 175, 178, 182, 184, 184, 196, 200, 200, 200, 202, 208, 211, 212, 212, 212, 218, 218, 220, 220, 221, 228, 234, 234, 258, 262, 262, 274, 275, 275, 275, 283, 283, 283, 288, 299, 302, 306, 307, 309, 309, 310, 448, 459, 459, 460, 462, 474, 502, 514, 514, 519, 519, 521, 521, 528, 528, 536, 536, 537]}, "dispersion_cm-1": {"(ζ, 0, 0)": {"ζ = 0": [0, 0, 0, 96, 96, 96, 109, 109, 109, 127, 127, 127, 144, 144, 144, 149, 149, 168, 171, 171, 171, 176, 176, 176, 179, 179, 179, 182, 182, 182, 184, 184, 184, 188, 188, 195, 195, 195, 196, 196, 196, 200, 200, 200, 223, 235, 235, 235, 248, 248, 248, 269, 269, 269, 274, 274, 274, 283, 284, 284, 284, 293, 293, 298, 298, 298, 302, 302, 324, 456, 456, 458, 458, 458, 491, 500, 500, 500, 523, 523, 523, 534, 534, 534, 535, 535, 535], "ζ = 1/2*": [47, 47, 88, 89, 99, 99, 106, 106, 118, 125, 132, 132, 143, 143, 148, 148, 153, 153, 153, 166, 169, 170, 170, 171, 174, 174, 177, 177, 178, 182, 184, 191, 191, 194, 194, 194, 199, 200, 203, 204, 205, 205, 206, 206, 215, 229, 229, 230, 241, 242, 242, 264, 265, 265, 274, 275, 275, 281, 283, 283, 284, 290, 296, 300, 303, 304, 304, 304, 318, 452, 457, 458, 458, 460, 484, 501, 507, 507, 521, 522, 522, 527, 529, 529, 536, 538, 538], "ζ = 1": [77, 77, 81, 97, 97, 105, 105, 119, 121, 133, 133, 134, 137, 137, 142, 142, 150, 156, 161, 167, 168, 168, 172, 172, 172, 173, 174, 174, 175, 178, 182, 184, 184, 196, 200, 200, 200, 202, 208, 211, 212, 212, 212, 218, 218, 220, 220, 221, 228, 234, 234, 258, 262, 262, 274, 275, 275, 275, 283, 283, 283, 288, 299, 302, 306, 307, 309, 309, 310, 448, 459, 459, 460, 462, 474, 502, 514, 514, 519, 519, 521, 521, 528, 528, 536, 536, 537]}, "(ζ, ζ, 0)": {"ζ = 0": [0, 0, 0, 96, 96, 96, 109, 109, 109, 127, 127, 127, 144, 144, 144, 149, 149, 168, 171, 171, 171, 176, 176, 176, 179, 179, 179, 182, 182, 182, 184, 184, 184, 188, 188, 195, 195, 195, 196, 196, 196, 200, 200, 200, 223, 235, 235, 235, 248, 248, 248, 269, 269, 269, 274, 274, 274, 283, 284, 284, 284, 293, 293, 298, 298, 298, 302, 302, 324, 456, 456, 458, 458, 458, 491, 500, 500, 500, 523, 523, 523, 534, 534, 534, 535, 535, 535], "ζ = 1/2*": [62, 67, 87, 89, 99, 103, 105, 108, 123, 131, 132, 133, 145, 145, 146, 148, 150, 151, 156, 158, 162, 170, 170, 171, 172, 172, 176, 177, 177, 184, 187, 190, 191, 192, 194, 196, 200, 202, 204, 204, 208, 209, 209, 210, 211, 222, 225, 232, 232, 238, 243, 263, 263, 265, 274, 275, 276, 281, 284, 285, 287, 289, 291, 303, 303, 305, 306, 306, 315, 453, 453, 457, 459, 465, 477, 507, 507, 510, 518, 521, 523, 524, 525, 526, 535, 538, 539], "ζ = 1": [77, 77, 81, 97, 97, 105, 105, 119, 121, 133, 133, 134, 137, 137, 142, 142, 150, 156, 161, 167, 168, 168, 172, 172, 172, 173, 174, 174, 175, 178, 182, 184, 184, 196, 200, 200, 200, 202, 208, 211, 212, 212, 212, 218, 218, 220, 220, 221, 228, 234, 234, 258, 262, 262, 274, 275, 275, 275, 283, 283, 283, 288, 299, 302, 306, 307, 309, 309, 310, 448, 459, 459, 460, 462, 474, 502, 514, 514, 519, 519, 521, 521, 528, 528, 536, 536, 537]}, "(ζ, ζ, ζ)": {"ζ = 0": [0, 0, 0, 96, 96, 96, 109, 109, 109, 127, 127, 127, 144, 144, 144, 149, 149, 168, 171, 171, 171, 176, 176, 176, 179, 179, 179, 182, 182, 182, 184, 184, 184, 188, 188, 195, 195, 195, 196, 196, 196, 200, 200, 200, 223, 235, 235, 235, 248, 248, 248, 269, 269, 269, 274, 274, 274, 283, 284, 284, 284, 293, 293, 298, 298, 298, 302, 302, 324, 456, 456, 458, 458, 458, 491, 500, 500, 500, 523, 523, 523, 534, 534, 534, 535, 535, 535], "ζ = 1/4*": [41, 41, 77, 94, 94, 98, 106, 106, 115, 128, 130, 130, 144, 144, 147, 149, 149, 159, 159, 163, 169, 170, 170, 173, 176, 176, 178, 178, 179, 186, 188, 188, 190, 193, 193, 194, 196, 197, 197, 203, 203, 204, 205, 205, 215, 228, 233, 233, 237, 246, 246, 266, 266, 267, 274, 274, 276, 282, 284, 284, 284, 292, 292, 301, 301, 303, 303, 303, 319, 455, 455, 457, 457, 461, 485, 504, 504, 504, 520, 522, 522, 529, 529, 529, 536, 536, 540], "ζ = 1/2": [74, 74, 78, 78, 94, 103, 103, 109, 129, 134, 134, 136, 145, 145, 149, 149, 151, 151, 157, 160, 165, 167, 167, 170, 170, 172, 176, 177, 177, 179, 188, 188, 190, 192, 196, 196, 197, 199, 199, 205, 206, 206, 210, 211, 211, 220, 229, 233, 233, 243, 243, 263, 263, 266, 274, 274, 278, 283, 284, 287, 287, 289, 289, 301, 301, 306, 306, 306, 314, 454, 454, 456, 456, 472, 472, 510, 510, 510, 515, 520, 520, 523, 523, 527, 536, 536, 541]}}, "density_of_states": {"bin_width_cm-1": 40, "percent_of_modes": [0, 2, 7, 12, 21, 15, 9, 13, 0, 0, 0, 7, 5, 9]}, "mean_frequency_cm-1": 262, "mean_frequency_by_element_cm-1": {"Hf": 128, "Ni": 215, "B": 484}, "debye_temperature_of_the_mean_frequency_K": 502, "widest_gap_cm-1": 124, "branch_groups": [{"branches": 51, "range_cm-1": [0, 248], "kinetic_energy_percent": {"Ni": 81, "Hf": 17}}, {"branches": 18, "range_cm-1": [258, 324], "kinetic_energy_percent": {"Ni": 97}}, {"branches": 6, "range_cm-1": [448, 491], "kinetic_energy_percent": {"B": 92}}, {"branches": 12, "range_cm-1": [500, 541], "kinetic_energy_percent": {"B": 94}}], "zero_point_energy_meV_per_atom": 48.7, "vibrational_free_energy_meV_per_atom": {"50 K": 49, "100 K": 47, "200 K": 35, "298 K": 14, "600 K": -90, "1000 K": -285}, "vibrational_entropy_J_per_K_mol_atoms": {"50 K": 1.3, "100 K": 6.1, "200 K": 16.4, "298 K": 24.4, "600 K": 40.4, "1000 K": 52.8}, "isochoric_heat_capacity_J_per_K_mol_atoms": {"50 K": 3.5, "100 K": 10.8, "200 K": 18.5, "298 K": 21.4, "600 K": 24.0, "1000 K": 24.6}, "isochoric_specific_heat_at_298_K_J_per_g_K": 0.35, "mean_on_site_force_constant_N_per_m": {"Hf": 200, "Ni": 178, "B": 153}, "rms_displacement_along_one_axis_at_298_K_Å": {"Hf": 0.062, "Ni": 0.066, "B": 0.074}, "rms_displacement_along_one_axis_at_0_K_Å": {"Hf": 0.029, "Ni": 0.039, "B": 0.059}}, "ground_state": {"method": "r²SCAN", "program": "dft", "energy_above_hull_meV_per_atom": 0, "magnetic_order": "none"}, "notes_on_the_results": {"notes": ["The zone's boundary is listed only where a wave doubles the cell. The softest mode there has 50% of its kinetic energy on Hf and 49% on Ni, and moves the atoms mostly across the wavevector. Hf moves furthest."]}, "run_times": {"this_property": ["r²SCAN single point, 26 runs: from 12 s (29 atoms, 8×8×8 k-mesh) to 15 min (58 atoms, 256 k-points) on 16 vCPUs, summing to 3.4 h.", "phonopy, phonon spectrum and thermal properties from given force constants (29 atoms): 3 s on 4 vCPUs (AMD EPYC).", "phonopy, phonon density of states from given force constants (29 atoms): 2 s on 4 vCPUs (AMD EPYC).", "phonopy, phonon dispersion from given force constants (29 atoms): 1 s on 4 vCPUs (AMD EPYC).", "Together these used 54 vCPU-hours."]}}